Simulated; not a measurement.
{"step": "MoO(NH3)Cl4* → MoO(NH3)Cl3* + Cl*", "face": "β-Mo₂N(001)", "about": "Part of a network of reactions for the thermal atomic layer deposition of Mo2N on itself. The slab was cut from the crystal at rev-vdW-DF2's lattice (a = 4.244, c = 7.987 Å), and is 10.3 Å thick, with its lowest 67% of atoms held and Mo and N outermost. In rev-vdW-DF2 it had the lowest surface energy of 12 endings with the film's own formula, of 8 low-index faces that aren't polar, each in its smallest cell. In rev-vdW-DF2's tests of this slab with Cl, CO and an adatom, a finer k-mesh than the energies' moved an energy of adsorption by up to 0.03 eV (1.3%), a wider cell (where the site was the same) by 0.01 eV (0.4%), and more held layers by 0.01 eV (0.6%), where the percentages are of those energies' mean size. In rev-vdW-DF2 3.5% of the bulk crystal's phonon modes are imaginary, down to 125i cm⁻¹, so it may distort, though this slab didn't. By that functional's static energies this ending would take up more N wherever the film is stable, so a lone fragment here binds to a face that would probably be partly covered. Vibrations are taken on a rigid slab, so by the reduced mass the stretch of a bond to one of its N, other than H's, can be a quarter or more too low. The film is taken to be this form of the crystal, though it may grow in another, or be amorphous.", "method": "Plane-wave PAW DFT in our DFT code. rev-vdW-DF2 made the structures and vibrations, from starts that learned potentials proposed, and r²SCAN+rVV10, optB88-vdW and RPBE are single points on those structures. optB88-vdW is close kin to rev-vdW-DF2, so their agreement shows little, and RPBE has no dispersion, so it binds large fragments too weakly. A star marks what is adsorbed. Each fragment is alone in its cell on a clean face, where a film that grows is crowded and rough. Energies are electronic, with no zero-point energy unless they say so. The slab is Mo72N36, with its lowest 72 atoms held, in a cell of 1.08 nm² by 27.5 Å, with a dipole correction. Its k-mesh is 2×2 shifted for structures and 3×3 shifted for energies, which are extrapolated from a Gaussian smearing of 0.2 eV. Each energy had a search for lower electronic states. rev-vdW-DF2's also tested for a magnet, and the other methods have spin only where it found one. Wavenumbers are with the slab held still, so by the reduced mass the stretch of a bond to one of its atoms is too low, by up to about half where that atom is much the lighter. Reactants and products are each at their lowest found, and apart, from runs that aren't among those timed here. Atoms count as bonded within 1.22 times the sum of their covalent radii plus 0.1 Å, and hollows of different stacking aren't told apart.", "search": "The learned potential PET-MAD began 18 scans and 40 guesses with the bonds half made, and refined the lowest, which it also tried at 24 other places. Another learned potential climbed from 32 copies of the lowest tops. DFT tried 2 of the lowest paths, and a lower one may exist. Moves between sites and conformers are taken to be faster than the step. One calculator jumped between all these structures, which is the likely cause of any warning on its trajectory's energy.", "known_errors": ["Against 15 barriers of small molecules on Ru, Rh, Ir and NiAl, derived from measurements (three are those of functionals that match molecular beams, one of them RPBE), the mean absolute error was 0.41 eV (46% of the mean size) in rev-vdW-DF2, 0.50 (55%) in r²SCAN+rVV10, 0.35 (39%) in optB88-vdW and 0.16 (18%) in RPBE. On average rev-vdW-DF2 put the 7 from the gas 0.56 eV (77%) too low, the 5 splittings on the surface 0.29 eV (31%) too low and the 3 recombinations 0.28 eV (22%) too high. In rev-vdW-DF2, 29 differences between them of over 0.2 eV (0.87 on average) were 58% off, and 86% had the right sign. So rev-vdW-DF2 missed our pass mark (0.2 eV and 25%, with differences under 50% off and 85% right in sign). RPBE met it. Trends between faces are barely tested. No measured case had a halogen, a precursor or a large ligand, or was on Mo or a silicide.", "In all 26 whole reactions that were checked against tabulated enthalpies (of metal halides, carbonyls and RuO₄), all four methods put the way from the gaseous precursor to the film too far uphill, by a mean 1.6 to 1.9 eV a molecule (47% to 57% of the mean size). Their spread doesn't show this error, and how it's shared among the steps is unknown.", "A random 162 steps were searched again on PET-MAD alone, about three times as hard and from another seed. In rev-vdW-DF2 its top was over 0.1 eV lower (about 14% of a typical barrier) in 24, and that much higher in 11. Only 10 of the lower ones were converged saddles that lead to the products, and those were at most 0.5 eV lower.", "As a test of the program alone, VASP made r²SCAN+rVV10 single points on the same structures for 1099 steps of smaller fragments without spin. Its barriers differed from our DFT code's by a mean 0.004 eV (0.6% of their mean size), and by at most 0.03."], "outcome": "The top is a saddle that was converged on DFT's forces, with a negative curvature along its mode. DFT relaxations from its two sides gave the structures before and after it. Those could stop at 0.05 eV/Å, so either may be a shelf and no true minimum.", "top_above_the_reactants_eV": {"rev-vdW-DF2": 0.53, "r²SCAN+rVV10": 0.37, "optB88-vdW": 0.58, "RPBE": 1.13, "range": "0.76 eV, 116% of their mean size (0.21 eV without RPBE)"}, "reaction_energy_eV": {"rev-vdW-DF2": -2.38, "r²SCAN+rVV10": -2.5, "optB88-vdW": -2.21, "RPBE": -2.26, "range": "0.29 eV, 12% of their mean size (0.29 eV without RPBE)", "signs": "agree"}, "rates": {"about": "By transition-state theory, at kT/h over the highest in free energy of the top and the two sides, with no tunnelling, diffusion or count of equivalent paths. Where two fragments meet, a constant is per site, and is to be multiplied by both coverages. The adsorbate's atoms vibrate harmonically on a rigid slab, with imaginary modes and those under 50 cm⁻¹ raised to that, which understates the entropy of what is loosely bound.", "°C": [200, 300, 400], "forward": {"rev-vdW-DF2_zero_point_change_to_the_top_eV": -0.01, "rev-vdW-DF2_prefactor_over_the_top_at_300_°C_per_s": "1.0e+12", "log10_rate_constant_per_s": {"rev-vdW-DF2": [6.5, 7.4, 8.1], "r²SCAN+rVV10": [8.2, 8.8, 9.3], "optB88-vdW": [5.9, 6.9, 7.7], "RPBE": [0.0, 2.1, 3.6], "range": [8.2, 6.7, 5.7], "range_without_RPBE": [2.3, 1.9, 1.6]}}, "backward": {"rev-vdW-DF2_zero_point_change_to_the_top_eV": 0.0, "rev-vdW-DF2_prefactor_over_the_top_at_300_°C_per_s": "1.8e+12", "log10_rate_constant_per_s": {"rev-vdW-DF2": [-18.7, -13.3, -9.5], "r²SCAN+rVV10": [-18.2, -12.9, -9.2], "optB88-vdW": [-17.5, -12.3, -8.6], "RPBE": [-23.8, -17.5, -13.1], "range": [6.3, 5.2, 4.5], "range_without_RPBE": [1.2, 1.0, 0.9]}}}, "in_rev-vdW-DF2": {"apart": {"MoO(NH3)Cl4*": "Mo to 1 Mo; Cl to 1 Mo (×3); O to 2 Mo", "MoO(NH3)Cl3*": "Mo to 4 Mo; Cl to 1 Mo (×3); O to 1 Mo", "Cl*": "Cl to 2 Mo"}, "along_the_path": {"before": {"eV_against_the_top_on_the_structures_mesh": -0.32, "parting_Mo1–Cl5_Å": 2.45, "bonded": "Mo to 3 Mo; Cl to 1 Mo (×4); O to 4 Mo"}, "top": {"eV_against_the_top_on_the_structures_mesh": 0.0, "parting_Mo1–Cl5_Å": 3.1, "bonded": "Mo to 3 Mo; Cl to 1 Mo (×3); Cl to 2 Mo; O to 4 Mo"}, "after": {"eV_against_the_top_on_the_structures_mesh": -0.37, "parting_Mo1–Cl5_Å": 4.23, "bonded": "Mo to 3 Mo; Cl to 1 Mo (×3); Cl to 2 Mo; O to 4 Mo"}}, "at_the_top": {"bonds_to_the_slab_Å": {"Mo1–Mo(s)": [2.46, 2.9, 3.39], "Cl2–Mo(s)": [2.51], "Cl3–Mo(s)": [2.46], "Cl4–Mo(s)": [2.51], "Cl5–Mo(s)": [2.56, 2.59], "O10–Mo(s)": [2.05, 2.16, 2.16, 2.26]}, "own_bonds_Å": {"Mo1–Cl2": 2.54, "Mo1–Cl3": 2.44, "Mo1–Cl4": 2.55, "Mo1–N6": 2.24, "Mo1–O10": 2.12}, "bader_charge_e": -2.21, "bader_charges_e": {"Mo1": 1.19, "Cl2": -0.6, "Cl3": -0.58, "Cl4": -0.58, "Cl5": -0.63, "N6": -1.04, "O10": -1.14}, "work_function_eV": {"clean": 4.15, "with_it": 3.41}, "d_band_centre_of_the_bonded_atoms_when_clean_eV": -0.33, "largest_move_of_a_slab_atom_Å": 0.57, "wavenumbers_cm-1": "89i 78 82 88 94 103 128 148 157 172 174 187 209 214 221 229 241 285 337 391 488 583 613 648 1192 1587 1596 3333 3437 3442", "structure_Å": "Mo1 0.00 0.00 1.80; Cl2 -1.86 1.64 2.34; Cl3 1.56 -1.84 2.16; Cl4 -1.88 -1.65 2.26; Cl5 2.51 1.82 1.85; N6 0.55 0.34 3.95; H7 0.12 1.21 4.28; H8 1.56 0.42 4.06; H9 0.21 -0.42 4.54; O10 -1.03 0.11 -0.05; Mo(s) -2.02 -1.80 -0.24; Mo(s) 0.96 1.18 -0.13; Mo(s) 0.94 -1.85 -0.23; Mo(s) -2.49 1.54 -0.10; Mo(s) 3.89 1.31 -0.25; Mo(s) -0.55 -0.36 -2.10"}}, "run_times": ["a search for a fragment's poses with the learned potential PET-MAD (118 atoms): 3,058 s on 16 vCPUs (Intel Xeon).", "a search for a step's saddles with the learned potential PET-MAD (118 atoms): 1,932 s on 16 vCPUs (AMD EPYC).", "rev-vdW-DF2 search for a saddle and its ends in our DFT code, with the learned potential PET-MAD choosing the steps, 2 runs (118 atoms): 1,131 to 1,362 s each on 16 vCPUs (Intel Xeon).", "rev-vdW-DF2 relaxation of a slab in our DFT code (108 atoms): 56 s on 16 vCPUs (AMD EPYC).", "rev-vdW-DF2 single point on a slab in our DFT code, with a search for lower electronic states, 3 runs (108 to 118 atoms): 31 to 1,718 s each on 16 vCPUs (AMD EPYC, Intel Xeon).", "r²SCAN+rVV10 single point on a slab in our DFT code, with a search for lower electronic states, 2 runs (108 to 118 atoms): 227 to 272 s each on 16 vCPUs (AMD EPYC).", "optB88-vdW single point on a slab in our DFT code, with a search for lower electronic states, 2 runs (108 to 118 atoms): 95 to 125 s each on 16 vCPUs (Intel Xeon).", "RPBE single point on a slab in our DFT code, with a search for lower electronic states, 2 runs (108 to 118 atoms): 63 to 122 s each on 16 vCPUs (AMD EPYC, Intel Xeon).", "searches for saddles and their ends with a learned potential, and not DFT (118 atoms): 32 s on one shared H100.", "rev-vdW-DF2 force constants of an adsorbate by finite differences in our DFT code, 2 runs (118 atoms): 775 to 839 s each on 16 vCPUs (AMD EPYC)."]}